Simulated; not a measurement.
{"formula": "InGaSn6", "space_group": "P4/mmm", "property": "optical response and colour of a metal", "method": {"name": "r²SCAN", "program": "dft", "known_error": "In our tests on 21 metals, its reflectance near 633 nm missed the measured one by 4 percentage points in the median, but by 19 to 28 in copper, TiN and AuAl₂, and in an earlier test by 38 in VN."}, "notes": ["The spectrum is that of independent particles, without local fields or spin–orbit coupling. The free electrons' damping isn't calculated, but taken as 0.1 eV. The transitions between bands are smeared by 0.1 eV, and their lifetimes, which would smooth peaks and dips, are left out.", "A reflectance is a flat surface's at normal incidence, and the colour is that of its mirror reflection in daylight. They and ε are means over polarisations. The film is free-standing and has that mean ε, and the sunlight is AM1.5G. The sphere is far smaller than the wavelength, and a value for a range is a mean over photon energy. The dip is the lowest clear local minimum from 390 to 750 nm, and its place is only rough.", "The lowest plasmon is taken as the first energy at which ε₁ rises through zero with an ε₂ under 2, or under 5 if that zero is sharp. The strongest peak of energy loss can lie far higher. Over 8 eV ε₁ often grazes zero, so the plasmon can be many eV wide, and another zero could have counted. Its energy hasn't been tested against measurement.", "The remaining notes are on the crystal's structure and ground state.", "r²SCAN puts grey tin, the reference for Sn, about 0.1 eV per atom too far below white tin, the metal (against the real difference in Mehl et al., arXiv:2010.07168). So a metal's formation energy can be about 0.1 eV too high for each Sn atom, as our fit to measured intermetallics also finds, with a wide scatter. That changes its energy above the hull only where elemental Sn is a competing phase."], "structure": {"cell": {"a": 5, "c": 8.36}, "sites": [["In", "1a", 0, 0, 0], ["Ga", "1b", 0, 0, 0.5], ["Sn", "1c", 0.5, 0.5, 0], ["Sn", "1d", 0.5, 0.5, 0.5], ["Sn", "4i", 0, 0.5, 0.2584]], "relaxed_in": "r²SCAN", "starting_structure": "a calculated one from the Alexandria database"}, "values": {"unscreened_plasma_energy_of_free_electrons_eV": 9.09, "least_unscreened_plasma_energy_over_polarisations_eV": 8.97, "polarisation_of_plasmon_and_onset": "none, as they are those of the mean ε", "lowest_plasmon_eV": 13.03, "interband_onset_eV": null, "reflectance_percent": {"450 nm": 87, "550 nm": 87, "633 nm": 83, "650 nm": 83}, "permittivity_at_633_nm": {"ε1": -40, "ε2": 31}, "dip_in_reflectance": {"wavelength_nm": 690, "reflectance_percent": 82}, "interband_ε2": {"0.5 eV": 163, "0.75 eV": 62, "1 eV": 44, "1.25 eV": 33, "1.5 eV": 31, "2 eV": 29, "3 eV": 7.3, "5 eV": 1.3}, "plasmonic_quality_−ε1/ε2_at_633_nm": 1.3, "colour_CIELAB": {"L*": 95, "a*": -1, "b*": -1, "C*": 1}, "sunlight_absorbed_by_an_opaque_piece_percent": 12, "daylight_through_a_10_nm_film_percent": 10, "width_of_hyperbolic_range_eV": 0.0, "absorption_of_a_small_sphere_in_water_um2_per_um3": {"400 to 700 nm": 3.9, "700 to 1350 nm": 1.3}, "mean_interband_ε2_from_800_to_2500_nm": 55}, "ground_state": {"method": "r²SCAN", "program": "dft", "energy_above_hull_meV_per_atom": 211, "magnetic_order": "none"}, "notes_on_the_results": {"notes": ["The free electrons' plasma energy is 9.09 eV (9.1 across c and 9.0 along c). With the transitions between bands, the lowest plasmon lies at 13.03 eV, where the mean ε₁ rises through zero and ε₂, with the free electrons' part, is 0.13.", "The mean ε₂ of the transitions between bands is already over 1 at 0.3 eV, the lowest energy that is looked at, so no onset is given. A clear window, in which it stays under 1 just above the plasmon, is looked for only where the plasmon lies under 5 eV.", "At 633 nm, depending on the polarisation, it reflects 86% across c and 78% along c, a contrast of 8 points.", "The absorption of a small sphere of it in water has no strong, clear peak between 0.5 and 5 eV, but rises to 47 μm² per μm³ by 5 eV. The sphere's plasmon needs ε₁ near −3.5 and a small ε₂."]}, "run_times": {"this_property": ["r²SCAN single point with independent-particle optics (8 atoms, 294 k-points, 147-point k-mesh for the optics, 115 bands, k·p interpolation between the k-points): 46 s on 4 vCPUs (AMD EPYC)."]}}